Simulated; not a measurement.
{"step": "SiH4* → SiH3* + H*", "covered_by": "(EtCp)*, 5 in the cell, or 3.4 a nm²", "abbreviations": {"EtCp": "ethylcyclopentadienyl, C7H9"}, "face": "CoSi₂(111)", "about": "Part of a network of reactions for the thermal atomic layer deposition of CoSi2 on itself. The slab was cut from the crystal at rev-vdW-DF2's lattice (a = 5.349 Å), and is 10.7 Å thick, with its lowest 50% of atoms held and Si outermost. In rev-vdW-DF2 it had the lowest surface energy of 18 endings of 9 low-index faces that aren't polar, each in its smallest cell, at chemical potentials midway between those of the film's equilibria with its two neighbouring solids. In rev-vdW-DF2's tests of this slab with Cl, CO and an adatom, a finer k-mesh than the energies' moved an energy of adsorption by up to 0.02 eV (1.6%), a wider cell (where the site was the same) by 0.01 eV (1.2%), and more held layers by 0.09 eV (7.5%), where the percentages are of those energies' mean size.", "method": "Plane-wave PAW DFT in our DFT code. rev-vdW-DF2 made the structures and vibrations, from starts that learned potentials proposed, and r²SCAN+rVV10, optB88-vdW and RPBE are single points on those structures. optB88-vdW is close kin to rev-vdW-DF2, so their agreement shows little. RPBE has no dispersion, so it binds large fragments too weakly, to the slab and to each other. A star marks what is adsorbed. Energies are electronic, with no zero-point energy unless they say so. PET-MAD ran with D3 dispersion. The slab is Co48Si96, with its lowest 72 atoms held, in a cell of 1.49 nm² by 32.5 Å, with a dipole correction. Its k-mesh is 2×2 shifted for structures and 3×3 shifted for energies, which are extrapolated from a Gaussian smearing of 0.2 eV. Each energy had a search for lower electronic states. rev-vdW-DF2's also tested for a magnet, and the other methods have spin only where it found one. In a bond or a structure the slab's atoms are marked (s) and the layer's (l), and z is from the slab's highest atom under the layer alone. Atoms count as bonded within 1.22 times the sum of their covalent radii plus 0.1 Å, and hollows of different stacking aren't told apart. Wavenumbers are with the slab held still, so by the reduced mass the stretch of a bond to one of its atoms is too low, by up to about half where that atom is much the lighter. The layer is held still too, so the stretch of a heavy atom's bond to one of its light atoms can be several times too low. The layer's copies are spectators, and whatever the equation names is added to them. Every structure has that same count, which stay whole on the slab but are arranged anew, and its energy is taken against the layer alone, as its own search arranged it, which needn't be the lowest way. What is added can squeeze the spectators into the rest of a small cell, which can cost more than on a wide face at this coverage. Only a metal atom that is added, bare or in a complex, may bond to spectators, and not if one of its ligands is their like. Any other bond to one counts as another species, and so as another step. Whether such a layer would form, or last at a process's temperature, isn't tested here. Each reactant and product is at its lowest found, in a cell of its own with the whole layer. But SiH4* was sought by landing the free molecule, so a lower form may lie behind a barrier. A path may pass through such a form, and the values still count from the given one.", "the_layer_alone_in_rev-vdW-DF2": {"copies_by_their_bonds": {"C to 1 Co and 1 Si (×2); C to 1 Si": 1, "C to 1 Co and 1 Si; C to 1 Si (×2)": 1, "C to 1 Co; C to 1 Co and 1 Si; C to 1 Si": 1, "C to 1 Co; C to 1 Si (×2)": 1, "C to 1 Si": 1}}, "search": "The learned potential PET-MAD began 18 scans and 40 guesses with the bonds half made, tried tops in 128 further arrangements of the spectators, and refined the lowest. DFT tried 3 of its lowest paths, and a lower one may exist. Moves between sites, of the spectators too, are taken to be faster than the step.", "known_errors": ["Against 15 barriers of small molecules on Ru, Rh, Ir and NiAl, derived from measurements (three are those of functionals that match molecular beams, one of them RPBE), the mean absolute error was 0.41 eV (46% of the mean size) in rev-vdW-DF2, 0.50 (55%) in r²SCAN+rVV10, 0.35 (39%) in optB88-vdW and 0.16 (18%) in RPBE. On average rev-vdW-DF2 put the 7 from the gas 0.56 eV (77%) too low, the 5 splittings on the surface 0.29 eV (31%) too low and the 3 recombinations 0.28 eV (22%) too high. In rev-vdW-DF2, 29 differences between them of over 0.2 eV (0.87 on average) were 58% off, and 86% had the right sign. So rev-vdW-DF2 missed our pass mark (0.2 eV and 25%, with differences under 50% off and 85% right in sign). RPBE met it. Trends between faces are barely tested. No measured case had a halogen, a precursor or a large ligand, or was on Mo or a silicide.", "That check is of clean faces. Among spectators only two values were checked, water's binding among O on Ru and CO's barrier to burning among O on Rh (with 0.44 of a layer, against the measured 0.5), and the mean absolute error was 0.18 eV (20% of the mean size) in rev-vdW-DF2, 0.33 (37%) in r²SCAN+rVV10, 0.18 (21%) in optB88-vdW and 0.27 (30%) in RPBE. These are too few for a pass.", "A lower arrangement may exist. A fragment that is no step's reactant has seldom had such a start.", "Of 161 random states and tops on covered faces, a search twice as long from another seed found one lower by over 0.1 eV for 29 (18%), by 1.12 eV at most, and only a higher one for 25. It found one for 1 of the 2 that had none.", "In 14 random cases with no spin in the narrower cells, VASP's r²SCAN+rVV10 gave the saddles' heights over their two ends within 0.008 eV of this program's on average (1.0% of their mean size), and 0.04 eV at worst."], "outcome": "The top is a saddle that was converged on DFT's forces, with a negative curvature along its mode. DFT relaxations from its two sides gave the structures before and after it. Those could stop at 0.05 eV/Å, so either may be a shelf and no true minimum. It's the highest point of a path of several stages, not all of which DFT followed. The reactants are still whole on both sides of this saddle, so it only changes how they're bound. ", "top_above_the_reactants_eV": {"covered": {"r²SCAN+rVV10": 0.97, "optB88-vdW": 0.78, "RPBE": 0.93}}, "top_above_the_free_molecule_eV": {"covered": {"r²SCAN+rVV10": 0.72, "optB88-vdW": 0.44, "RPBE": 1.09, "signs": "agree"}}, "top_above_the_products_eV": {"covered": {"r²SCAN+rVV10": 1.85, "optB88-vdW": 1.81, "RPBE": 2.43}}, "reaction_energy_eV": {"covered": {"rev-vdW-DF2": -0.9, "r²SCAN+rVV10": -0.88, "optB88-vdW": -1.03, "RPBE": -1.5, "range": "0.62 eV, 58% of their mean size (0.15 eV without RPBE)", "signs": "agree"}, "clean": {"rev-vdW-DF2": -1.02, "r²SCAN+rVV10": -1.31, "optB88-vdW": -0.86, "RPBE": -0.82}}, "rates": {"about": "By transition-state theory, at kT/h over the highest in free energy of the top and the two sides, with no tunnelling, diffusion or count of equivalent paths. Where two fragments meet, a constant is per site, and is to be multiplied by both coverages. The adsorbate's atoms vibrate harmonically on a rigid slab, with imaginary modes and those under 50 cm⁻¹ raised to that, which understates the entropy of what is loosely bound. They leave out the layer's own vibrations and the entropy of its arrangements.", "°C": [200, 300, 400], "forward": {"rev-vdW-DF2_zero_point_change_to_the_top_eV": -0.01, "rev-vdW-DF2_prefactor_over_the_top_at_300_°C_per_s": "8.7e+10", "log10_rate_constant_per_s": {"rev-vdW-DF2": [0.8, 2.6, 3.8], "r²SCAN+rVV10": [0.8, 2.5, 3.7], "optB88-vdW": [2.8, 4.2, 5.1], "RPBE": [1.2, 2.9, 4.0], "range": [2.0, 1.7, 1.4], "range_without_RPBE": [2.0, 1.7, 1.4]}}, "backward": {"rev-vdW-DF2_zero_point_change_to_the_top_eV": 0.0, "rev-vdW-DF2_prefactor_over_the_top_at_300_°C_per_s": "7.2e+12", "log10_rate_constant_per_s": {"rev-vdW-DF2": [-7.0, -3.5, -1.1], "r²SCAN+rVV10": [-6.9, -3.4, -1.0], "optB88-vdW": [-6.5, -3.1, -0.7], "RPBE": [-13.0, -8.5, -5.3], "range": [6.5, 5.4, 4.6], "range_without_RPBE": [0.5, 0.4, 0.4]}}, "from_the_gas": {"about": "Of an ideal gas that is trapped at every collision, and then either leaves or takes this step, on 15 sites a nm². It assumes a free way to where the path begins, which may be a ready hole in the layer, so the real chance may be orders of magnitude lower.", "collisions_per_site_and_s_at_10_Pa": [14000.0, 13000.0, 12000.0], "log10_chance_per_collision_if_the_way_in_is_free": {"rev-vdW-DF2": [-11.0, -9.5, -8.4], "r²SCAN+rVV10": [-11.1, -9.6, -8.5], "optB88-vdW": [-8.1, -7.1, -6.4], "RPBE": [-15.0, -12.8, -11.2], "range": [6.9, 5.7, 4.8], "range_without_RPBE": [3.0, 2.5, 2.1]}}}, "in_rev-vdW-DF2": {"apart": {"SiH4*": "it lies clear of the slab", "H*": "H to 1 Co and 1 Si", "SiH3*": "Si to 1 Co and 1 Si"}, "along_the_path": {"before": {"eV_against_the_top_on_the_structures_mesh": -0.3, "parting_Si1–H3_Å": 1.48, "bonded": "it lies clear of the slab"}, "top": {"eV_against_the_top_on_the_structures_mesh": 0.0, "parting_Si1–H3_Å": 1.54, "bonded": "no bond to the slab"}, "after": {"eV_against_the_top_on_the_structures_mesh": -0.46, "parting_Si1–H3_Å": 2.03, "bonded": "Si to 1 Co and 2 Si; H to 1 Co and 1 Si"}}, "at_the_top": {"bonds_to_the_slab_Å": "none, and the nearest contact is 1.95 Å", "own_bonds_Å": {"Si1–H2": 1.49, "Si1–H3": 1.54, "Si1–H4": 1.48, "Si1–H5": 1.49}, "bader_charge_e": -0.01, "bader_charges_e": {"Si1": 2.55, "H2": -0.65, "H3": -0.61, "H4": -0.64, "H5": -0.65}, "work_function_eV": {"the_layer_alone": 3.71, "with_it": 3.89}, "wavenumbers_cm-1": "27i 112 153 203 310 426 765 813 874 884 908 1715 2153 2197 2216", "to_the_nearest_spectators_Å": ["H2–H(l) 2.72", "Si1–H(l) 2.74", "Si1–H(l) 2.82"]}}, "notes": ["Some of the clean face's values are from a cell of another width.", "On the clean face, the Si–H distance is already 2.01 Å in the minimum before the saddle, which is past what counts as a bond. ", "The two faces' tops are bound in unlike ways, so their difference includes a change of path.", "Where a top lies below the reactants or the products, the barrier is only the rise to the higher of those.", "In RPBE the reactant lies above the free molecule at this structure, so barriers and rates from that state mean little there."], "notes_on_the_results": {"doubts": ["SiH3*, with the layer, moves an atom of the slab by about 0.79 Å, so it doesn't simply lie on the face as that was cut."]}, "run_times": ["a search for a fragment's layers with the learned potential PET-MAD (272 atoms): 11,290 s on 16 vCPUs (AMD EPYC).", "anneals by molecular dynamics, and relaxations with a learned potential, and not DFT (224 atoms): 123 s on one shared H100.", "relaxations with a learned potential, and not DFT (224 atoms): 2 s on one shared H100.", "rev-vdW-DF2 relaxation of a slab in our DFT code, 4 runs (224 atoms): 333 to 843 s each on 16 vCPUs (AMD EPYC, Intel Xeon).", "rev-vdW-DF2 single point on a slab in our DFT code, with a search for lower electronic states, 2 runs (224 to 229 atoms): 478 to 541 s each on 32 vCPUs (AMD EPYC, Intel Xeon).", "a search for a fragment's poses with the learned potential PET-MAD (149 atoms): 226 s on 16 vCPUs (AMD EPYC).", "a search for a step's saddles with the learned potential PET-MAD, 2 runs (149 to 229 atoms): 4,408 to 6,484 s each on 16 vCPUs (Intel Xeon).", "a search for a fragment's poses among spectators with the learned potential PET-MAD (229 atoms): 2,216 s on 16 vCPUs (Intel Xeon).", "rev-vdW-DF2 search for a saddle and its ends in our DFT code, with the learned potential PET-MAD choosing the steps (229 atoms): 3,459 s on 16 vCPUs (AMD EPYC).", "r²SCAN+rVV10 single point on a slab in our DFT code, with a search for lower electronic states, 2 runs (224 to 229 atoms): 272 to 291 s each on 32 vCPUs (AMD EPYC, Intel Xeon).", "optB88-vdW single point on a slab in our DFT code, with a search for lower electronic states, 2 runs (224 to 229 atoms): 81 to 86 s each on 32 vCPUs (AMD EPYC).", "RPBE single point on a slab in our DFT code, with a search for lower electronic states, 2 runs (224 to 229 atoms): 61 to 72 s each on 32 vCPUs (AMD EPYC, Intel Xeon).", "rev-vdW-DF2 single point on a slab in our DFT code, with a search for lower electronic states (224 atoms): 81 s on 16 vCPUs (Intel Xeon).", "rev-vdW-DF2 force constants of an adsorbate by finite differences in our DFT code (229 atoms): 1,160 s on 16 vCPUs (AMD EPYC)."]}